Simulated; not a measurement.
{"formula": "Sr3(SeO3)2Cl2", "space_group": "C2", "property": "Bader charges", "method": {"name": "r²SCAN, with Bader's analysis of the density", "program": "our DFT code", "known_error": "In our tests on over 100 crystals, our DFT code's and VASP's mean charges of an element differed by 0.01 e in the median, and by about 0.3 e at most, in perchlorates, where our DFT code's match a calculation with all the electrons."}, "notes": ["A Bader charge is not an oxidation state: in a salt it's usually smaller, and in an alloy it also counts how the atoms share the space.", "Our own script averages the atoms' charges, and gives any maximum of the density on a bond between two like atoms of a non-metal or metalloid to those atoms.", "The remaining notes are on the crystal's structure and ground state.", "The gap in r²SCAN is typically 20 to 30% too narrow, by our tests."], "structure": {"cell": {"a": 13.218, "b": 5.571, "c": 6.669, "beta": 96.27}, "sites": [["Sr", "2a", 0, 0, 0], ["Sr", "4c", 0.2133, 0.5418, 0.2142], ["Se", "4c", 0.0948, 0.5424, 0.7354], ["Cl", "4c", 0.1611, 0.0514, 0.3755], ["O", "4c", 0.0269, 0.5883, 0.2261], ["O", "4c", 0.1315, 0.2993, 0.8839], ["O", "4c", 0.1514, 0.7669, 0.8867]], "relaxed_in": "r²SCAN", "starting_structure": "a calculated one from the Materials Project"}, "values": {"mean_charges_e": {"Sr": 1.67, "Se": 2.03, "Cl": -0.83, "O": -1.24}, "mean_basin_volumes_Å3": {"Sr": 17.3, "Se": 16.3, "Cl": 32.6, "O": 15.5}}, "ground_state": {"method": "r²SCAN", "program": "our DFT code", "energy_above_hull_meV_per_atom": 0, "magnetic_order": "none"}, "run_times": {"this_property": ["Our DFT code, r²SCAN single point with Bader charges (13 atoms, 162 k-points): 41 s on 4 vCPUs (Intel Xeon)."]}}